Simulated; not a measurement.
{"formula": "FeGa2Se4", "space_group": "I-4", "property": "surface energy and band edges", "of": {"face": "(1 0 3)", "terminations": ["Se, with Ga at 0.46 Å beneath it as cut", "Ga, with Se at 0.31 Å and Fe at 0.76 Å beneath it as cut"]}, "method": {"name": "r²SCAN on a slab, with HSE06 for the band edges that are marked so", "program": "dft"}, "notes": ["The cut breaks 5.3 Ga–Se (2.42 Å) and 1.8 Fe–Se (2.46 Å) bonds per nm², for the two new faces together.", "The slab's two sides differ, so its energy and stress are their means, and any pair of numbers is in the order of the terminations.", "The slab is bare and stoichiometric. A learned potential (PET-OMat) chose its cut and starting positions, from which r²SCAN relaxed it, with its middle held.", "The remaining notes are on the crystal's structure and ground state.", "r²SCAN can choose the wrong magnetic order, or give one to a crystal that really has none."], "caution": "Some of these results are doubtful; see the notes after them.", "structure": {"cell": {"a": 5.649, "c": 10.729}, "sites": [["Fe", "2a", 0, 0, 0], ["Ga", "2b", 0, 0, 0.5], ["Ga", "2c", 0, 0.5, 0.25], ["Se", "8g", 0.2454, 0.2602, 0.8691]], "relaxed_in": "r²SCAN", "starting_structure": "a calculated one from the Alexandria database", "slab": {"atoms": 42, "thickness_A": 18.1, "surface_cell": {"a": 5.65, "b": 10.42, "gamma": 105.7}}}, "values": {"mean_surface_energy_J_per_m2": null, "ionisation_energy_eV": null, "electron_affinity_eV": null}, "ground_state": {"method": "r²SCAN", "program": "dft", "energy_above_hull_meV_per_atom": 11, "magnetic_order": "antiferromagnetic"}, "notes_on_the_results": {"notes": ["The slab, or the cell that it's set against, may not have kept the crystal's state of spins and orbitals, since the slab has under a quarter of that cell's gap. So its figures are unreliable, and none is given as a value.", "The remaining notes are on the crystal's structure and ground state.", "Another structure of this formula, one from the Materials Project in space group P-42m, lies 7 meV per atom below the crystal.", "Without a U, the gap in r²SCAN of a compound with moments on an open d shell can be several times too narrow."], "on_the_method": {"known_error": "None applies, since it gives no value."}}, "run_times": {"this_property": ["The learned potential PET-OMat, first guess at the structure, which DFT may not use (14 atoms): 14 s on 4 vCPUs (AMD EPYC).", "The learned potential PET-OMat, screening and relaxations of candidate slabs, 5 runs (at most 96 atoms): from 46 s (1 face) to 6.9 min (13 faces) on 16 vCPUs, summing to 11 min.", "r²SCAN single point, 34 runs (spin-polarised): from 27 s (14 atoms, 105 k-points) to 69 min (42 atoms, 90 k-points, cell with vacuum) on 16 vCPUs, summing to 5.7 h.", "r²SCAN relaxation in a fixed cell, 8 runs (spin-polarised, cell with vacuum): from 2.2 min (56 atoms, 4 k-points, 5 steps) to 13 min (84 atoms, 4 k-points, 11 steps) on 16 vCPUs (Intel Xeon), summing to 50 min.", "r²SCAN single point with band energies, 3 runs (spin-polarised): from 73 s (14 atoms, 60 k-points, bands at 1 k-point) to 51 min (84 atoms, 9 k-points, bands at 14 k-points, cell with vacuum) on 16 vCPUs (Intel Xeon), summing to 64 min.", "r²SCAN single point with band energies (14 atoms, 24 k-points, bands at 1 k-point, spin-polarised): 56 s on 4 vCPUs (Intel Xeon).", "HSE06 single point with band energies (14 atoms, 24 k-points, bands at 4 k-points, spin-polarised): 2.1 min on 16 vCPUs (Intel Xeon).", "HSE06 single point, 3 runs (spin-polarised, cell with vacuum): from 8.0 min (28 atoms, 8 k-points) to 26 min (56 atoms, 4 k-points) on 16 vCPUs (Intel Xeon), summing to 49 min.", "Together these used 138 vCPU-hours.", "These runs were for 8 cuts of its faces together."]}}